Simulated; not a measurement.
{"formula": "CrSiF6·4H2O", "space_group": "P2_1/c", "property": "phonon spectrum", "method": {"name": "harmonic phonons by finite displacements in r²SCAN+U+rVV10", "program": "The DFT code for the forces and phonopy 4.13 for the interpolation, with our own scripts for the force constants and sums", "known_error": "In our tests of r²SCAN on magnetic insulators, mostly with a U, the highest optical frequency at Γ, without any longitudinal shift, was typically 1% from the measured one and at worst 35% (17 crystals), and the entropy, which lacks the spins' part, up to 22% too low (4)."}, "notes": ["The force constants are from frozen waves at 8 distinct wavevectors, on a superlattice that is at least 10 Å across.", "The LO–TO splitting is from Born charges and ε∞ found by perturbation theory with PBEsol+U, on the crystal as relaxed in PBEsol+U, with a U of 2.8 eV on Cr, so the longitudinal modes and the highest frequency are less sure than the rest.", "The optical frequencies at Γ are without the shift of the longitudinal modes.", "The sums over the modes are given whether or not the crystal survives to each temperature, and leave out anharmonicity, thermal expansion and the spins' part.", "An instability between the calculated wavevectors could be missed, as could a weak one to a uniform strain.", "The Debye temperature is that of a Debye spectrum with the same mean frequency, and can lie far from the usual one, which rests on the sound waves.", "The dispersion's lines are in the reciprocal axes of the conventional cell, and run from Γ up to the wave that doubles the primitive cell. A point with * is interpolated, which is least sure for the lowest branches, and can make a real mode imaginary. At ζ = 0 the longitudinal modes have their shift for that direction. Only the lowest and the highest modes are listed, and … stands for the rest.", "Wavevectors q are in the reciprocal axes of the conventional cell.", "The remaining notes are on the crystal's structure and ground state.", "In our tests on five chlorides and bromides, the gap in r²SCAN with a U was up to 1.5 eV too narrow. We have tested no fluoride, whose gap may be several eV too narrow.", "r²SCAN+U+rVV10 can choose the wrong magnetic order, or give one to a crystal that really has none."], "caution": "Some of these results are doubtful; see the notes after them.", "structure": {"cell": {"a": 5.179, "b": 9.613, "c": 7.346, "beta": 105.05}, "sites": [["Cr", "2a", 0, 0, 0], ["H", "4e", 0.2173, 0.15, 0.778], ["H", "4e", 0.2132, 0.241, 0.9524], ["H", "4e", 0.25, 0.7275, 0.4436], ["H", "4e", 0.2542, 0.6273, 0.2773], ["Si", "2d", 0.5, 0, 0.5], ["O", "4e", 0.1156, 0.168, 0.8706], ["O", "4e", 0.2561, 0.6295, 0.4105], ["F", "4e", 0.2509, 0.6038, 0.0361], ["F", "4e", 0.301, 0.056, 0.2958], ["F", "4e", 0.3916, 0.1343, 0.6138]], "relaxed_in": "r²SCAN+U+rVV10 (U = 1 eV on Cr)", "starting_structure": "a calculated one from the Materials Project"}, "values": {"has_imaginary_modes": false, "highest_frequency_cm-1": 3647, "optical_frequencies_at_gamma_cm-1": [60, 63, 66, 73, 76, 84, 84, 87, 103, 122, 126, 127, 127, 139, 145, 151, 156, 157, 172, 176, 180, 181, 188, 192, 196, 219, 222, 227, 232, 235, 257, 263, 264, 269, 275, 285, 293, 366, 371, 382, 387, 392, 396, 399, 403, 416, 420, 426, 430, 443, 445, 451, 455, 455, 464, 465, 471, 474, 478, 488, 489, 491, 495, 497, 510, 516, 522, 536, 545, 611, 621, 660, 660, 663, 674, 676, 683, 695, 703, 713, 721, 738, 749, 753, 760, 760, 774, 798, 802, 805, 828, 846, 854, 1638, 1643, 1658, 1668, 1669, 1669, 1679, 1682, 3497, 3498, 3507, 3508, 3514, 3538, 3540, 3540, 3545, 3549, 3550, 3577, 3577, 3585, 3595, 3644], "highest_longitudinal_frequency_at_gamma_cm-1": 3647, "frequencies_at_zone_boundary_cm-1": {"q = (0, 1/2, 0)": [37, 37, 43, 43, 70, 70, 81, 81, 94, 94, 101, 101, 117, 117, 127, 127, 139, 139, 154, 154, 163, 163, 178, 178, 181, 181, 188, 188, 227, 227, 232, 232, 249, 249, 263, 263, 272, 272, 289, 289, 377, 377, 381, 381, 392, 392, 403, 403, 422, 422, 425, 425, 447, 447, 451, 451, 460, 460, 474, 474, 480, 480, 489, 489, 496, 496, 503, 503, 522, 522, 538, 538, 616, 616, 661, 661, 668, 668, 684, 684, 698, 698, 727, 727, 748, 748, 759, 759, 780, 780, 809, 809, 819, 819, 851, 851, 1642, 1642, 1662, 1662, 1674, 1674, 1679, 1679, 3498, 3498, 3507, 3507, 3530, 3530, 3540, 3540, 3546, 3546, 3566, 3566, 3583, 3583, 3640, 3640], "q = (0, 0, 1/2)": [41, 41, 58, 58, 73, 73, 78, 78, 91, 91, 98, 98, 118, 118, 133, 133, 143, 143, 153, 153, 164, 164, 180, 180, 185, 185, 194, 194, 221, 221, 237, 237, 245, 245, 266, 266, 273, 273, 287, 287, 371, 371, 388, 388, 394, 394, 396, 396, 425, 425, 434, 434, 449, 449, 450, 450, 460, 460, 474, 474, 478, 478, 480, 480, 491, 491, 502, 502, 527, 527, 530, 530, 636, 636, 651, 651, 665, 665, 681, 681, 704, 704, 720, 720, 729, 729, 750, 750, 800, 800, 821, 821, 826, 826, 844, 844, 1650, 1650, 1658, 1658, 1670, 1670, 1679, 1679, 3501, 3501, 3505, 3505, 3522, 3522, 3548, 3548, 3565, 3565, 3570, 3570, 3583, 3583, 3621, 3621], "q = (1/2, 0, 1/2)": [51, 51, 64, 64, 77, 77, 82, 82, 87, 87, 101, 101, 117, 117, 130, 130, 137, 137, 146, 146, 151, 151, 170, 170, 187, 187, 201, 201, 224, 224, 232, 232, 244, 244, 256, 256, 273, 273, 292, 292, 375, 375, 384, 384, 391, 391, 401, 401, 414, 414, 431, 431, 446, 446, 458, 458, 466, 466, 476, 476, 480, 480, 487, 487, 490, 490, 513, 513, 525, 525, 552, 552, 628, 628, 632, 632, 663, 663, 676, 676, 696, 696, 721, 721, 750, 750, 753, 753, 798, 798, 824, 824, 834, 834, 841, 841, 1646, 1646, 1657, 1657, 1670, 1670, 1680, 1680, 3502, 3502, 3507, 3507, 3524, 3524, 3532, 3532, 3564, 3564, 3573, 3573, 3583, 3583, 3605, 3605], "q = (1/2, 1/2, 1/2)": [55, 55, 66, 66, 75, 75, 87, 87, 89, 89, 101, 101, 111, 111, 131, 131, 133, 133, 142, 142, 162, 162, 167, 167, 190, 190, 199, 199, 220, 220, 236, 236, 243, 243, 256, 256, 272, 272, 293, 293, 370, 370, 381, 381, 391, 391, 408, 408, 420, 420, 426, 426, 449, 449, 455, 455, 465, 465, 474, 474, 478, 478, 490, 490, 491, 491, 512, 512, 532, 532, 547, 547, 627, 627, 635, 635, 662, 662, 670, 670, 703, 703, 721, 721, 746, 746, 759, 759, 788, 788, 827, 827, 834, 834, 842, 842, 1649, 1649, 1656, 1656, 1670, 1670, 1679, 1679, 3502, 3502, 3506, 3506, 3525, 3525, 3532, 3532, 3566, 3566, 3570, 3570, 3583, 3583, 3605, 3605], "q = (0, 1/2, 1/2)": [62, 62, 64, 64, 80, 80, 85, 85, 88, 88, 98, 98, 103, 103, 135, 135, 148, 148, 157, 157, 161, 161, 170, 170, 178, 178, 196, 196, 235, 235, 235, 235, 244, 244, 262, 262, 268, 268, 288, 288, 380, 380, 384, 384, 390, 390, 398, 398, 422, 422, 433, 433, 442, 442, 452, 452, 464, 464, 477, 477, 478, 478, 485, 485, 488, 488, 503, 503, 524, 524, 530, 530, 637, 637, 648, 648, 668, 668, 671, 671, 704, 704, 724, 724, 725, 725, 753, 753, 803, 803, 819, 819, 821, 821, 848, 848, 1652, 1652, 1661, 1661, 1670, 1670, 1675, 1675, 3502, 3502, 3503, 3503, 3521, 3521, 3548, 3548, 3563, 3563, 3571, 3571, 3584, 3584, 3621, 3621], "q = (1/2, 0, 0)": [63, 64, 69, 75, 79, 81, 82, 87, 100, 101, 103, 104, 109, 114, 123, 123, 138, 140, 143, 145, 152, 154, 161, 167, 176, 190, 192, 211, 227, 228, 231, 240, 240, 253, 255, 256, 272, 277, 283, 295, 376, 378, 384, 388, 393, 395, 399, 399, 411, 412, 424, 429, 445, 453, 455, 455, 460, 468, 468, 473, 474, 480, 483, 483, 484, 500, 501, 501, 516, 538, 547, 548, 609, 610, 646, 656, 659, 662, 673, 690, 699, 712, 719, 722, 733, 757, 758, 775, 780, 804, 818, 825, 826, 828, 848, 881, 1639, 1640, 1653, 1669, 1669, 1672, 1677, 1688, 3498, 3502, 3509, 3511, 3519, 3524, 3539, 3541, 3547, 3548, 3569, 3570, 3578, 3585, 3601, 3615], "q = (1/2, 1/2, 0)": [69, 69, 73, 73, 79, 79, 85, 85, 96, 96, 100, 100, 116, 116, 127, 127, 136, 136, 139, 139, 159, 159, 170, 170, 172, 172, 205, 205, 231, 231, 237, 237, 241, 241, 258, 258, 274, 274, 291, 291, 372, 372, 380, 380, 390, 390, 410, 410, 418, 418, 427, 427, 447, 447, 453, 453, 459, 459, 470, 470, 478, 478, 485, 485, 494, 494, 503, 503, 524, 524, 552, 552, 609, 609, 654, 654, 660, 660, 673, 673, 706, 706, 723, 723, 750, 750, 762, 762, 790, 790, 821, 821, 831, 831, 861, 861, 1640, 1640, 1662, 1662, 1669, 1669, 1684, 1684, 3501, 3501, 3510, 3510, 3520, 3520, 3541, 3541, 3554, 3554, 3560, 3560, 3587, 3587, 3607, 3607]}, "dispersion_cm-1": {"(ζ, 0, 0)": {"ζ = 0": [0, 0, 0, 60, 63, 66, 73, 76, 84, 84, 87, 103, 126, 127, 127, 132, 143, "…", 3577, 3577, 3585, 3595, 3644], "ζ = 1/4*": [38, 44, 53, 65, 72, 72, 77, 84, 87, 92, 94, 103, 113, 127, 128, 128, "…", 3574, 3577, 3586, 3596, 3630], "ζ = 1/2": [63, 64, 69, 75, 79, 81, 82, 87, 100, 101, 103, 104, 109, 114, 123, "…", 3570, 3578, 3585, 3601, 3615]}, "(0, ζ, 0)": {"ζ = 0": [0, 0, 0, 60, 63, 67, 73, 76, 84, 84, 87, 104, 122, 127, 127, 134, 139, "…", 3577, 3577, 3588, 3644, 3647], "ζ = 1/4*": [18, 22, 46, 57, 59, 66, 72, 76, 87, 89, 100, 106, 116, 126, 128, "…", 3574, 3579, 3586, 3642, 3643], "ζ = 1/2": [37, 37, 43, 43, 70, 70, 81, 81, 94, 94, 101, 101, 117, 117, 127, 127, 139, 139, 154, 154, 163, 163, 178, 178, 181, 181, 188, 188, 227, 227, "…", 3540, 3540, 3546, 3546, 3566, 3566, 3583, 3583, 3640, 3640]}, "(0, 0, ζ)": {"ζ = 0": [0, 0, 0, 60, 63, 66, 73, 76, 84, 84, 87, 103, 122, 126, 127, 127, 140, "…", 3577, 3585, 3595, 3618, 3644], "ζ = 1/4*": [23, 32, 49, 54, 68, 69, 74, 81, 85, 88, 92, 103, 118, 120, 131, "…", 3577, 3581, 3592, 3616, 3636], "ζ = 1/2": [41, 41, 58, 58, 73, 73, 78, 78, 91, 91, 98, 98, 118, 118, 133, 133, 143, 143, 153, 153, 164, 164, 180, 180, 185, 185, 194, 194, 221, 221, "…", 3548, 3548, 3565, 3565, 3570, 3570, 3583, 3583, 3621, 3621]}}, "density_of_states": {"bin_width_cm-1": 200, "percent_of_modes": [23, 16, 21, 15, 5, 0, 0, 0, 7, 0, 0, 0, 0, 0, 0, 0, 0, 12, 2]}, "mean_frequency_cm-1": 906, "mean_frequency_by_element_cm-1": {"Cr": 225, "H": 1696, "Si": 557, "O": 431, "F": 341}, "debye_temperature_of_the_mean_frequency_K": 1738, "widest_gap_cm-1": 1809, "branch_groups": [{"branches": 28, "range_cm-1": [0, 211], "kinetic_energy_percent": {"F": 39, "O": 37, "Cr": 15}}, {"branches": 12, "range_cm-1": [219, 295], "kinetic_energy_percent": {"F": 50, "O": 39}}, {"branches": 32, "range_cm-1": [366, 554], "kinetic_energy_percent": {"F": 46, "H": 27, "O": 20}}, {"branches": 24, "range_cm-1": [609, 881], "kinetic_energy_percent": {"H": 61, "F": 19, "Si": 15}}, {"branches": 8, "range_cm-1": [1638, 1688], "kinetic_energy_percent": {"H": 93}}, {"branches": 16, "range_cm-1": [3497, 3647], "kinetic_energy_percent": {"H": 94}}], "zero_point_energy_meV_per_atom": 168.5, "vibrational_free_energy_meV_per_atom": {"50 K": 168, "100 K": 167, "200 K": 160, "298 K": 147, "600 K": 80, "1000 K": -53}, "vibrational_entropy_J_per_K_mol_atoms": {"50 K": 1.4, "100 K": 4.2, "200 K": 10.0, "298 K": 15.0, "600 K": 26.7, "1000 K": 36.8}, "isochoric_heat_capacity_J_per_K_mol_atoms": {"50 K": 2.6, "100 K": 5.9, "200 K": 11.0, "298 K": 14.3, "600 K": 18.6, "1000 K": 20.8}, "isochoric_specific_heat_at_298_K_J_per_g_K": 1.08, "mean_on_site_force_constant_N_per_m": {"Cr": 249, "H": 274, "Si": 626, "O": 602, "F": 176}, "rms_displacement_along_one_axis_at_298_K_Å": {"Cr": 0.117, "H": 0.198, "Si": 0.11, "O": 0.144, "F": 0.148}, "rms_displacement_along_one_axis_at_0_K_Å": {"Cr": 0.05, "H": 0.146, "Si": 0.047, "O": 0.073, "F": 0.068}, "rms_displacement_by_axis_at_298_K_Å": {"Cr": {"a": 0.127, "b": 0.106, "c": 0.117}, "H": {"a": 0.214, "b": 0.176, "c": 0.189}, "Si": {"a": 0.123, "b": 0.102, "c": 0.106}, "O": {"a": 0.152, "b": 0.125, "c": 0.145}, "F": {"a": 0.161, "b": 0.139, "c": 0.143}}}, "ground_state": {"method": "r²SCAN+U+rVV10", "program": "dft", "energy_above_hull_meV_per_atom": 9, "magnetic_order": "ferromagnetic", "kind_of_order_is_decided_in_this_method": false}, "notes_on_the_results": {"notes": ["The zone's boundary is listed only where a wave doubles the cell. The softest mode there has 44% of its kinetic energy on F, 25% on O, 18% on Cr and 10% on Si, and moves the atoms mostly along c.", "The displacements are rough, since they rest on long waves that slide layers, chains or molecules past one another.", "The forces are those of its calculated ferromagnetic order at 0 K.", "The remaining notes are on the crystal's structure and ground state.", "The magnetic order is undecided, since the lowest states are too close to rank with confidence."]}, "run_times": {"this_property": ["r²SCAN+U+rVV10 single point, 283 runs (spin-polarised): from 17 s (40 atoms, 48 k-points) to 2.0 min (80 atoms, 24 k-points) on 16 vCPUs, summing to 3.8 h.", "PBEsol+U single point, 2 runs (40 atoms, 24 k-points, spin-polarised): 22 to 29 s each on 4 vCPUs (Intel Xeon).", "PBEsol+U search for the lowest filling of the orbitals (40 atoms, 8 k-points, spin-polarised, light settings): 25 s on 4 vCPUs (Intel Xeon).", "PBEsol+U relaxation, 3 runs (40 atoms, spin-polarised): from 7 s (24 k-points, 2 steps) to 24 s (24 k-points, 10 steps) on 16 vCPUs (AMD EPYC), summing to 53 s.", "PBEsol+U single point with band energies, 2 runs (40 atoms, 120 k-points, spin-polarised): 16 s (bands at 26 k-points) and 35 s (bands at 77 k-points) on 16 vCPUs (AMD EPYC).", "PBEsol+U DFPT permittivity and Born charges with their ground state (40 atoms, 24 k-points, further k-points of its own for the field's response, spin-polarised): 67 s on 16 vCPUs (Intel Xeon).", "phonopy, phonon spectrum and thermal properties from given force constants (40 atoms): 36 s on 4 vCPUs (Intel Xeon).", "phonopy, phonon density of states from given force constants (40 atoms): 11 s on 4 vCPUs (Intel Xeon).", "phonopy, phonon dispersion from given force constants (40 atoms): 4 s on 4 vCPUs (Intel Xeon).", "Together these used 61 vCPU-hours."]}}